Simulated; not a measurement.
{"formula": "ZrNbTe3", "space_group": "C2/m", "property": "Bader charges", "method": {"name": "r²SCAN+rVV10, with Bader's analysis of the density", "program": "our DFT code", "known_error": "In our tests on over 100 crystals, our DFT code's and VASP's mean charges of an element differed by 0.01 e in the median, and by about 0.3 e at most, in perchlorates, where our DFT code's match a calculation with all the electrons."}, "notes": ["Sites are numbered by element in the order of the structure's list, and are given only where an element's atoms differ by 0.05 e or more.", "A Bader charge is not an oxidation state: in a salt it's usually smaller, and in an alloy it also counts how the atoms share the space.", "Our own script averages the atoms' charges, and gives any maximum of the density on a bond between two like atoms of a non-metal or metalloid to those atoms.", "Electrons between the atoms, as in an electride, count as an atom's unless the density has a maximum there.", "The values leave out spin–orbit coupling."], "values": {"mean_charges_e": {"Zr": 1.61, "Nb": 0.95, "Te": -0.85}, "charges_of_unlike_sites_e": {"Te1": -0.7, "Te2": -0.87, "Te3": -0.99}, "mean_basin_volumes_Å3": {"Zr": 15.2, "Nb": 16.3, "Te": 30.9}}, "structure": {"cell": {"a": 14.675, "b": 3.769, "c": 10.689, "beta": 122.8}, "sites": [["Zr", "4i", 0.079, 0, 0.42], ["Nb", "4i", 0.2587, 0, 0.903], ["Te", "4i", 0.0817, 0, 0.9314], ["Te", "4i", 0.3199, 0, 0.6789], ["Te", "4i", 0.392, 0, 0.3368]], "relaxed_in": "r²SCAN+rVV10", "starting_structure": "a calculated one from the Alexandria database"}, "ground_state": {"method": "r²SCAN+rVV10", "program": "our DFT code", "energy_above_hull_meV_per_atom": 50, "magnetic_order": "none"}, "repeats": [{"of": "Bader's analysis", "report": ["The program critic2 divided VASP's r²SCAN+rVV10 density of our DFT code's structure among the atoms by Bader's method.", "Bader charges, in e, as each element's mean: Zr +1.58, Nb +0.92 and Te −0.84.", "Where an element's atoms differ, their charges by site are: Te1 −0.68, Te2 −0.85 and Te3 −0.97."]}], "run_times": {"this_property": ["Our DFT code, r²SCAN+rVV10 single point with Bader charges (10 atoms, 400 k-points): 20 s on 16 vCPUs (AMD EPYC)."]}}